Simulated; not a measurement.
{"material": "amorphous Y₂O₃", "defect": "W in place of Y", "method": "These results are calculated by density functional theory, in the hybrid HSE06 unless a key names another functional. The film is modelled by 6 periodic cells, with no surface, which were chosen from 12 for a low energy and a wide gap. First the learned potential PET-MAD-S 1.6 quenched them from the melt at about 600 K/ps, with springs to keep hot anions from pairing. r²SCAN then aged each by keeping whichever of over 100 local disturbances lowered it, and r²SCAN+rVV10 relaxed it to zero stress. Plain r²SCAN then relaxed its atoms once more. Each site is a random Y atom of a cell. The film only relaxes about the defect, and isn't melted or annealed with it, so an impurity that was there during growth may be bonded otherwise. Our plane-wave PAW DFT code relaxed each charge at fixed volume and spin, first in r²SCAN (500 eV) from distorted starts and from the neighbouring charges' structures, and then in HSE06 (450 eV) from the best of those, at the k-point (¼, ¼, ¼), with Γ too for the band edges. Spin–orbit coupling and zero-point motion are left out. Charged cells have Kumagai and Oba's correction, and vertical levels that of Gake et al., both in our own code, with the film's dielectric constants from perturbation theory in r²SCAN, at Γ in one to three of its cells.", "known_error": "In our tests, mostly on vacancies, H and main-group guests in oxides and nitrides, a site's thermodynamic level in HSE06 moved by 0.05 eV in VASP at the same structures (root mean square), by 0.2 in a cell four times as large, and by 0.2 with 60% more starts, which moved a mean of six sites by 0.1. Most hardly moved, and a few by 1 eV or more. Those starts moved HSE06's vertical levels by 0.4 eV, and formation energies in both HSE06 and r²SCAN by 0.2, apart from two sites in Si₃N₄. Where we compared them, HSE06's gaps of such cells lay from about 1.5 eV under measured ones (SiO₂ and AlN) to about 1 over (Nb₂O₅), so whether a level near an edge is in a real film's gap isn't settled.", "check_against_measurements": "In HSE06, eleven vertical levels in amorphous oxides were 0.9 eV from measured absorption, photoemission and detrapping energies (root mean square), which misses our bar of 0.6, though an absorption also has the attraction that these leave out. The error in a change was 1.2 eV, against 2.1 for predicting none. HSE06's thermodynamic levels in two silicate glasses failed against redox potentials in melts: under 80% of pairs were in order, and changes were worse than predicting none. A melt compensates each charge and these cells don't, and the errors follow the defect's charge, by about 1 eV for each unit.", "definitions": "A level is the Fermi level at which two relaxed charges are equal in energy, whatever barrier lies between them. A vertical level keeps the atoms of its first charge, and has no attraction between electron and hole. Each method's edges are its own highest filled and lowest empty levels of the same cell with nothing added. They can be tail states, and they and the film's own traps can lie on the miscoordinated atoms that a fast quench leaves. U is the level at which a charge gains an electron less that at which it loses one. It is given only at sites where every carrier is on or beside the defect, and the spin on the W changes in both steps with no bond between anions made or broken, so its mean needn't be the difference of the mean levels. A carrier counts as spread if under about half of it lies in a sphere of 15 atoms' volume. So small a cell can't hold a shallow, hydrogen-like state. A state with no unpaired electron is spin-restricted. Each method has its own state of each charge, which is the lowest that it found, except that one with a spread carrier has to be 0.7 eV lower to count, and one with a carrier trapped elsewhere 0.5 eV. Charges that weren't tried can be lower, as the film itself can trap further carriers. A bond is any contact within 0.45 Å of the covalent radii's sum that no third atom bridges at over 80°. Formation energies have the Fermi level at the method's own valence edge, and exchange atoms with bcc W and hcp Y. They leave out what the glass itself gained, where undoing the defect shows a gain. If the W held all the change, its formal valence would be the charge plus 3. An atom's spin or share is that in its Voronoi cell.", "charges_tried": ["+3", "+2", "+1", "0", "−1"], "site": "5 of 6", "place_angstrom": [2.88, 5.96, 8.52], "bonds_of_the_Y_that_was_there_in_r2scan": "O at 2.17, O at 2.21, O at 2.22, O at 2.31, O at 2.37 Å", "the_host_cells_atoms_by_number_of_bonds_in_r2scan": {"O": {"3": 5, "4": 52, "5": 5, "6": 1}, "Y": {"5": 7, "6": 26, "7": 9}}, "structure_before_relaxing_made_from_the_r2scan_host": {"lattice_angstrom": [[11.606, -0.071, -0.115], [-0.07, 11.748, 0.019], [-0.113, 0.019, 11.492]], "positions_angstrom": {"O1": [10.02, 11.46, 0.29], "O2": [5.83, 6.68, 4.53], "O3": [5.12, 6.99, 0.14], "O4": [5.86, 2.16, 5.34], "O5": [7.75, 8.79, 0.05], "O6": [5.95, 8.96, 6.65], "O7": [10.16, 11.5, 8.87], "O8": [7.33, 9.49, 8.81], "O9": [3.07, 3.75, 8.38], "O10": [5.1, 6.6, 9.06], "O11": [9.35, 2.87, 2.49], "O12": [8.07, 8.99, 4.51], "O13": [7.64, 5.45, 11.16], "O14": [9.3, 3.18, 8.11], "O15": [1.24, 4.76, 2.59], "O16": [7.51, 0.63, 9.1], "O17": [7.93, 6.79, 2.24], "O18": [1.16, 11.25, 11.47], "O19": [6.03, 9.17, 2.44], "O20": [0.23, 3.73, 6.17], "O21": [3.71, 4.1, 11.32], "O22": [0.75, 6.33, 7.71], "O23": [4.55, 1.02, 8.85], "O24": [3.56, 6.6, 2.32], "O25": [1.36, 7.39, 4.32], "O26": [1.28, 2.33, 0.4], "O27": [5.48, 4.69, 6.63], "O28": [10.47, 6.17, 4.54], "O29": [8.05, 6.95, 6.63], "O30": [3.5, 7.1, 6.79], "O31": [1.9, 6.81, 10.3], "O32": [2.93, 2.12, 5.91], "O33": [4.46, 9.83, 8.83], "O34": [0.55, 2.98, 9.22], "O35": [1.55, 0.53, 8.9], "O36": [5.76, 4.65, 2.21], "O37": [11.71, 2.28, 3.41], "O38": [7.71, 11.38, 6.36], "O39": [3.32, 11.13, 2.91], "O40": [9.93, 2.49, 11.21], "O41": [8.01, 4.54, 4.17], "O42": [1.34, 8.44, 1.75], "O43": [7.36, 2.76, 0.34], "O44": [10.38, 8.77, 10.64], "O45": [3.64, 4.59, 4.29], "O46": [10.52, 8.72, 7.36], "O47": [6.99, 11.58, 0.38], "O48": [9.33, 1.84, 5.33], "O49": [1.23, 9.65, 5.9], "O50": [4.47, 11.13, 6.07], "O51": [4.02, 9.57, 11.51], "O52": [10.23, 5.37, 1.35], "O53": [5.89, 11.7, 3.49], "O54": [3.1, 2.28, 2.96], "O55": [11.45, 0.51, 6.31], "O56": [3.75, 8.88, 4.64], "O57": [10.14, 8.36, 1.98], "O58": [1.7, 9.36, 8.74], "O59": [6.21, 3.4, 9.33], "O60": [-1.37, 5.92, 9.82], "O61": [0.49, 11.15, 2.89], "O62": [3.98, 0.79, 0.1], "O63": [8.89, 11.62, 3.09], "Y64": [11.05, 4.48, 8.16], "Y65": [1.29, 2.04, 7.31], "Y66": [5.9, 6.76, 6.98], "Y67": [10.87, 0.44, 4.15], "Y68": [3.0, 7.7, 0.5], "Y69": [3.5, 4.34, 1.99], "Y70": [5.75, 9.66, 4.62], "Y71": [9.14, 1.1, 7.5], "Y72": [5.92, 11.11, 7.82], "Y73": [2.93, 10.94, 10.0], "Y74": [8.73, 1.19, 1.16], "Y75": [2.66, 2.59, 10.25], "Y76": [5.09, 10.95, 1.5], "Y77": [8.31, 9.07, 6.86], "Y78": [11.31, 3.44, 1.38], "Y79": [1.81, 3.44, 4.46], "Y80": [5.71, 8.55, 10.22], "Y81": [5.97, 1.46, 10.52], "Y82": [1.9, 9.57, 3.72], "Y83": [8.55, 10.51, 10.28], "Y84": [10.03, 3.69, 4.56], "Y85": [9.22, 7.06, 0.11], "Y86": [4.16, 0.9, 4.5], "Y87": [3.44, 6.72, 4.57], "Y88": [11.41, 0.99, 10.36], "Y89": [11.44, 9.84, 0.88], "Y90": [5.53, 5.09, 10.64], "Y91": [0.03, 6.72, 2.7], "Y92": [8.31, 6.74, 4.47], "Y93": [8.25, 9.46, 2.32], "Y94": [5.84, 4.29, 4.56], "Y95": [0.21, 10.6, 7.73], "Y96": [4.86, 2.85, 7.46], "Y97": [8.44, 3.7, 10.05], "Y98": [0.1, 7.53, 6.05], "Y99": [5.78, 7.0, 2.2], "Y100": [7.98, 4.49, 1.81], "Y101": [2.11, 0.73, 1.7], "Y102": [7.55, 0.89, 4.58], "Y103": [3.33, 9.3, 6.91], "Y104": [0.04, 7.68, 9.42], "W105": [2.88, 5.96, 8.52]}}, "gap_in_hse06_ev": 5.01, "gap_in_r2scan_ev": 3.98, "levels": [{"charges": "+3/+2", "above_valence_edge_in_hse06_ev": 2.75, "below_conduction_edge_in_hse06_ev": 2.26, "above_valence_edge_in_r2scan_ev": 2.08}, {"charges": "+2/+1", "above_valence_edge_in_hse06_ev": 3.34, "below_conduction_edge_in_hse06_ev": 1.67, "above_valence_edge_in_r2scan_ev": 2.62}, {"charges": "+1/0", "above_valence_edge_in_hse06_ev": 4.07, "below_conduction_edge_in_hse06_ev": 0.94, "above_valence_edge_in_r2scan_ev": 3.13}, {"charges": "0/−1", "above_valence_edge_in_hse06_ev": 3.96, "below_conduction_edge_in_hse06_ev": 1.05, "above_valence_edge_in_r2scan_ev": 3.13}, {"charges": "+1/−1", "above_valence_edge_in_hse06_ev": 4.01, "below_conduction_edge_in_hse06_ev": 1.0, "above_valence_edge_in_r2scan_ev": 3.13}], "vertical_levels": [{"from_charge": "+3", "to_charge": "+2", "above_valence_edge_in_hse06_ev": 4.0, "below_conduction_edge_in_hse06_ev": 1.01}, {"from_charge": "+2", "to_charge": "+3", "above_valence_edge_in_hse06_ev": 1.41, "below_conduction_edge_in_hse06_ev": 3.6}, {"from_charge": "+2", "to_charge": "+1", "above_valence_edge_in_hse06_ev": 4.5, "below_conduction_edge_in_hse06_ev": 0.51}, {"from_charge": "+1", "to_charge": "+2", "above_valence_edge_in_hse06_ev": 2.19, "below_conduction_edge_in_hse06_ev": 2.82}, {"from_charge": "0", "to_charge": "+1", "above_valence_edge_in_hse06_ev": 2.72, "below_conduction_edge_in_hse06_ev": 2.29}, {"from_charge": "−1", "to_charge": "0", "above_valence_edge_in_hse06_ev": 2.83, "below_conduction_edge_in_hse06_ev": 2.18}], "u_by_charge_in_hse06_ev": {"+2": 0.6, "+1": 0.72, "0": -0.11}, "states_in_hse06": [{"charge": "+3", "unpaired_electrons": 0, "lowest_of_the_charges_tried_at_fermi_levels": "below 2.75 eV", "formation_energy_in_r2scan_ev": -0.99, "correction_included_in_hse06_ev": 0.89, "bonds_of_the_added_W": "O at 1.83, O at 1.89, O at 1.90, O at 1.95, O at 2.00, O at 2.08 Å", "other_minima": [{"uncorrected_energy_over_this_in_hse06_ev": 0.1, "unpaired_electrons": 0}], "unpaired_electrons_tried_in_either_method": [0], "starts": {"HSE06": 2, "r²SCAN": 9}, "largest_force_ev_per_angstrom": 0.028, "relaxed_positions_of_atoms_that_moved_over_0.15_angstrom": {"O9": [3.01, 4.65, 8.68], "O10": [4.55, 6.85, 8.95], "O14": [9.52, 2.87, 8.25], "O16": [7.29, 0.58, 9.05], "O18": [1.13, 11.32, 11.28], "O20": [0.26, 3.42, 6.13], "O21": [4.02, 4.0, 11.43], "O22": [0.92, 5.95, 7.74], "O23": [4.0, 1.54, 9.05], "O29": [7.87, 6.87, 6.63], "O30": [3.25, 6.98, 6.75], "O31": [1.99, 6.66, 10.23], "O33": [4.44, 9.99, 8.87], "O34": [0.88, 2.36, 9.0], "O35": [2.0, -0.54, 8.11], "O44": [10.49, 8.45, 10.68], "O46": [10.47, 8.32, 7.38], "O49": [1.09, 9.54, 5.84], "O55": [11.32, 0.19, 6.31], "O58": [1.72, 8.28, 8.34], "O60": [-1.31, 5.42, 9.61], "Y64": [11.35, 3.99, 8.06], "Y65": [1.49, 1.38, 7.17], "Y66": [5.76, 6.79, 6.88], "Y71": [9.23, 0.94, 7.42], "Y72": [5.99, 11.0, 7.73], "Y73": [3.05, 11.17, 10.08], "Y75": [2.69, 2.82, 10.29], "Y80": [5.66, 8.7, 10.27], "Y81": [5.92, 1.64, 10.56], "Y83": [8.35, 10.65, 10.3], "Y85": [9.08, 7.15, 0.28], "Y90": [5.47, 5.18, 10.42], "Y95": [0.05, 10.26, 7.71], "Y97": [8.58, 3.81, 10.0], "Y98": [0.32, 7.38, 6.08], "Y103": [3.19, 9.5, 6.92], "Y104": [-0.25, 7.26, 9.35], "W105": [2.7, 6.45, 8.49]}}, {"charge": "+2", "unpaired_electrons": 1, "carriers": "on or beside the defect", "lowest_of_the_charges_tried_at_fermi_levels": "above 2.75 eV and below 3.34 eV", "formation_energy_in_r2scan_ev": 1.09, "correction_included_in_hse06_ev": 0.43, "bonds_of_the_added_W": "O at 1.88, O at 1.89, O at 1.95, O at 2.00, O at 2.11, O at 2.29 Å", "atoms_with_most_spin": [{"atom": "W105", "spin": 0.73}], "other_minima": [{"uncorrected_energy_over_this_in_hse06_ev": 0.17, "unpaired_electrons": 1}], "unpaired_electrons_tried_in_either_method": [1], "starts": {"HSE06": 3, "r²SCAN": 14}, "largest_force_ev_per_angstrom": 0.037, "relaxed_positions_of_atoms_that_moved_over_0.15_angstrom": {"O9": [3.33, 4.57, 8.75], "O10": [4.74, 6.86, 8.94], "O14": [9.49, 2.87, 8.24], "O16": [7.28, 0.56, 9.09], "O18": [1.13, 11.33, 11.29], "O20": [0.24, 3.4, 6.13], "O21": [4.06, 3.94, 11.48], "O22": [0.94, 5.91, 7.74], "O23": [4.01, 1.54, 9.1], "O29": [7.9, 6.89, 6.62], "O30": [3.27, 6.99, 6.76], "O31": [2.01, 6.64, 10.2], "O33": [4.42, 9.99, 8.86], "O34": [0.86, 2.4, 9.0], "O35": [1.99, -0.49, 8.12], "O44": [10.51, 8.44, 10.68], "O46": [10.44, 8.33, 7.36], "O49": [1.08, 9.58, 5.81], "O55": [11.29, 0.19, 6.32], "O56": [3.66, 8.9, 4.75], "O58": [1.57, 8.36, 8.26], "O60": [-1.33, 5.43, 9.61], "Y64": [11.3, 4.0, 8.05], "Y65": [1.44, 1.4, 7.17], "Y71": [9.23, 0.94, 7.42], "Y73": [3.05, 11.18, 10.09], "Y75": [2.7, 2.88, 10.27], "Y81": [5.92, 1.63, 10.59], "Y83": [8.33, 10.64, 10.31], "Y85": [9.09, 7.13, 0.26], "Y90": [5.41, 5.18, 10.36], "Y95": [0.06, 10.24, 7.73], "Y97": [8.55, 3.8, 10.0], "Y98": [0.35, 7.41, 6.13], "Y103": [3.16, 9.5, 6.94], "Y104": [-0.22, 7.27, 9.34], "W105": [2.73, 6.4, 8.48]}}, {"charge": "+1", "unpaired_electrons": 2, "carriers": "on or beside the defect", "lowest_of_the_charges_tried_at_fermi_levels": "above 3.34 eV and below 4.01 eV", "formation_energy_in_r2scan_ev": 3.7, "correction_included_in_hse06_ev": 0.1, "bonds_of_the_added_W": "O at 1.97, O at 1.98, O at 2.01, O at 2.10, O at 2.23, O at 2.29 Å", "atoms_with_most_spin": [{"atom": "W105", "spin": 1.47}], "other_minima": [{"uncorrected_energy_over_this_in_hse06_ev": 0.08, "unpaired_electrons": 2}], "unpaired_electrons_tried_in_either_method": [0, 2], "starts": {"HSE06": 3, "r²SCAN": 19}, "largest_force_ev_per_angstrom": 0.05, "relaxed_positions_of_atoms_that_moved_over_0.15_angstrom": {"O9": [3.38, 4.56, 8.74], "O10": [4.89, 6.89, 8.95], "O14": [9.47, 2.89, 8.23], "O16": [7.28, 0.56, 9.1], "O18": [1.14, 11.34, 11.3], "O20": [0.24, 3.39, 6.13], "O21": [4.05, 3.95, 11.49], "O22": [0.87, 5.93, 7.74], "O23": [4.01, 1.56, 9.12], "O30": [3.33, 7.06, 6.74], "O31": [1.88, 6.64, 10.31], "O33": [4.43, 10.01, 8.86], "O34": [0.85, 2.42, 9.0], "O35": [1.98, -0.46, 8.15], "O44": [10.51, 8.46, 10.68], "O46": [10.45, 8.36, 7.34], "O49": [1.11, 9.6, 5.82], "O55": [11.29, 0.19, 6.32], "O58": [1.59, 8.38, 8.29], "O60": [-1.35, 5.42, 9.64], "O62": [4.03, 0.75, 0.24], "Y64": [11.29, 4.03, 8.05], "Y65": [1.42, 1.41, 7.17], "Y71": [9.24, 0.95, 7.42], "Y72": [5.99, 11.01, 7.73], "Y73": [3.06, 11.19, 10.09], "Y75": [2.69, 2.92, 10.26], "Y81": [5.91, 1.64, 10.59], "Y83": [8.34, 10.64, 10.31], "Y85": [9.09, 7.13, 0.25], "Y90": [5.41, 5.2, 10.36], "Y95": [0.08, 10.23, 7.75], "Y96": [4.83, 3.02, 7.5], "Y97": [8.55, 3.81, 10.0], "Y98": [0.36, 7.4, 6.15], "Y103": [3.18, 9.46, 6.94], "Y104": [-0.15, 7.23, 9.39], "W105": [2.76, 6.43, 8.51]}}, {"charge": "0", "unpaired_electrons": 3, "carriers": "on or beside the defect", "formation_energy_in_r2scan_ev": 6.84, "bonds_of_the_added_W": "O at 2.07, O at 2.15, O at 2.15, O at 2.15, O at 2.22, O at 2.24 Å", "atoms_with_most_spin": [{"atom": "W105", "spin": 2.19}, {"atom": "O31", "spin": 0.14, "from_the_added_atom_angstrom": 2.2, "bonds": "W at 2.15, Y at 2.17, Y at 2.22 Å"}, {"atom": "O30", "spin": 0.12, "from_the_added_atom_angstrom": 2.1, "bonds": "W at 2.07, Y at 2.21, Y at 2.27, Y at 2.38 Å"}, {"atom": "O10", "spin": 0.1, "from_the_added_atom_angstrom": 2.2, "bonds": "W at 2.22, Y at 2.22, Y at 2.23, Y at 2.27 Å"}], "other_minima": [{"uncorrected_energy_over_this_in_hse06_ev": 0.04, "unpaired_electrons": 1}, {"uncorrected_energy_over_this_in_hse06_ev": 0.06, "unpaired_electrons": 3, "carriers": "some trapped elsewhere in the film"}, {"uncorrected_energy_over_this_in_hse06_ev": 0.06, "unpaired_electrons": 1, "carriers": "some trapped elsewhere in the film"}], "unpaired_electrons_tried_in_either_method": [1, 3], "starts": {"HSE06": 5, "r²SCAN": 23}, "largest_force_ev_per_angstrom": 0.047, "relaxed_positions_of_atoms_that_moved_over_0.15_angstrom": {"O9": [3.56, 4.55, 8.76], "O10": [4.94, 6.98, 8.94], "O11": [9.49, 2.93, 2.46], "O14": [9.4, 2.98, 8.14], "O15": [1.16, 4.76, 2.72], "O16": [7.26, 0.61, 9.1], "O20": [0.24, 3.41, 6.07], "O21": [4.19, 3.85, 11.48], "O22": [0.88, 6.02, 7.77], "O23": [4.01, 1.61, 9.15], "O26": [1.38, 2.44, 0.34], "O27": [5.75, 4.7, 6.65], "O30": [3.43, 7.03, 6.66], "O31": [1.82, 6.47, 10.49], "O33": [4.36, 10.1, 8.87], "O34": [0.78, 2.68, 8.99], "O35": [1.49, -0.02, 8.73], "O36": [5.85, 4.64, 2.34], "O37": [11.96, 2.04, 3.21], "O43": [7.5, 2.8, 0.35], "O44": [10.55, 8.47, 10.72], "O46": [10.45, 8.48, 7.28], "O55": [11.3, 0.21, 6.32], "O58": [1.65, 8.48, 8.39], "O60": [-1.38, 5.48, 9.65], "O62": [4.12, 0.73, 0.28], "Y64": [11.2, 4.16, 7.99], "Y65": [1.33, 1.56, 7.21], "Y69": [3.69, 4.27, 2.03], "Y73": [3.03, 11.26, 10.2], "Y75": [2.69, 3.07, 10.2], "Y80": [5.6, 8.68, 10.22], "Y81": [5.88, 1.7, 10.67], "Y83": [8.33, 10.7, 10.31], "Y85": [9.1, 7.14, 0.23], "Y90": [5.4, 5.23, 10.31], "Y95": [0.12, 10.29, 7.78], "Y96": [4.83, 3.09, 7.58], "Y97": [8.55, 3.81, 10.0], "Y98": [0.34, 7.45, 6.19], "Y101": [2.0, 0.83, 1.83], "Y104": [-0.04, 7.21, 9.52], "W105": [2.79, 6.56, 8.57]}}, {"charge": "−1", "unpaired_electrons": 2, "carriers": "on or beside the defect", "lowest_of_the_charges_tried_at_fermi_levels": "above 4.01 eV", "formation_energy_in_r2scan_ev": 9.96, "correction_included_in_hse06_ev": 0.07, "bonds_of_the_added_W": "O at 1.96, O at 1.96, O at 2.01, O at 2.19, Y at 3.54 Å", "atoms_with_most_spin": [{"atom": "W105", "spin": 1.56}, {"atom": "O30", "spin": 0.11, "from_the_added_atom_angstrom": 2.0, "bonds": "W at 1.96, Y at 2.18, Y at 2.33, Y at 2.38 Å"}], "other_minima": [{"uncorrected_energy_over_this_in_hse06_ev": 0.54, "unpaired_electrons": 4}, {"uncorrected_energy_over_this_in_hse06_ev": 0.63, "unpaired_electrons": 2, "carriers": "some trapped elsewhere in the film"}], "unpaired_electrons_tried_in_either_method": [0, 2, 4], "starts": {"HSE06": 3, "r²SCAN": 23}, "largest_force_ev_per_angstrom": 0.021, "relaxed_positions_of_atoms_that_moved_over_0.15_angstrom": {"O9": [2.93, 3.66, 8.19], "O10": [5.79, 6.83, 9.07], "O16": [7.39, 0.71, 8.97], "O20": [0.16, 3.55, 6.24], "O21": [3.84, 4.02, 11.23], "O22": [1.0, 6.14, 7.88], "O23": [4.37, 1.26, 8.95], "O25": [1.27, 7.48, 4.19], "O27": [4.8, 4.85, 6.66], "O28": [10.43, 5.98, 4.86], "O31": [0.94, 6.91, 11.52], "O34": [0.58, 2.79, 9.17], "O35": [1.53, 0.33, 8.81], "O42": [1.56, 8.79, 1.85], "O45": [3.67, 4.62, 4.09], "O46": [10.53, 8.56, 7.25], "O49": [1.38, 9.53, 6.09], "O55": [11.42, 0.29, 6.27], "O58": [1.56, 9.19, 9.15], "O60": [-1.43, 5.71, 9.78], "Y64": [11.11, 4.32, 8.15], "Y65": [1.27, 1.83, 7.24], "Y90": [5.53, 5.22, 10.45], "Y91": [0.36, 6.77, 2.27], "Y95": [0.19, 10.41, 7.83], "Y98": [0.22, 7.34, 6.07], "Y104": [0.08, 7.49, 9.64], "W105": [2.81, 5.43, 7.37]}}]}